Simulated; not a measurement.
{"formula": "Fe2SiS4", "space_group": "Pnma", "property": "infrared spectrum", "method": {"name": "r²SCAN, from the harmonic vibrations at Γ and the Born charges, with those charges from Berry phases, and with the electronic permittivity in HSE06", "program": "dft", "known_error": "In our tests of r²SCAN on 200 measured infrared and Raman lines of 41 crystals, half of the frequencies were within 1.6% and nine in ten within 7%, soft ones worst, but no intensity was compared with a measurement; none of those tests was on a magnet."}, "notes": ["In our tests HSE06's electronic permittivity was 5% below the measured one in MnO, and 7 to 25% below PBEsol+U's in four oxides.", "By symmetry, the optical modes are 11Ag + 7B1g + 11B2g + 7B3g, seen in Raman spectra alone; 13B1u + 9B2u + 13B3u, seen in infrared spectra alone; and 10Au, seen in neither.", "Only a few kinds of bond are examined in naming a mode's motion, so it may also stretch others.", "The lines are at their harmonic, transverse frequencies. Stability away from Γ wasn't calculated. Intensities are areas, averaged over directions and for a mole of the formula as it's written. A relative one has the largest as 100, and is null where symmetry forbids the line. Brackets give the direction of the field that is absorbed. Only the main shares of the kinetic energy are given.", "The remaining notes are on the crystal's structure and ground state.", "r²SCAN's large moments can open a gap in a chalcogenide or pnictide of Fe, Co or Ni that is really a metal, as FeSe is, though a real gap may also be over twice as wide.", "r²SCAN can choose the wrong magnetic order, or give one to a crystal that really has none."], "caution": "Some of these results are doubtful; see the notes after them.", "structure": {"cell": {"a": 12.31, "b": 7.134, "c": 5.802}, "sites": [["Fe", "4a", 0, 0, 0], ["Fe", "4c", 0.2283, 0.25, 0.4886], ["Si", "4c", 0.4122, 0.25, 0.9092], ["S", "4c", 0.0717, 0.25, 0.7396], ["S", "4c", 0.4083, 0.25, 0.2741], ["S", "8d", 0.1661, 0.5144, 0.2518]], "relaxed_in": "r²SCAN", "starting_structure": "a measured one from the Crystallography Open Database"}, "values": {"infrared_active_lines": 35, "strongest_line_cm-1": 533, "its_intensity_km_per_mol": 659, "total_intensity_km_per_mol": 2838, "highest_polar_longitudinal_frequency_cm-1": 573, "lines": [{"frequency_cm-1": 62, "symmetry": "B3g", "relative_intensity": null, "raman_active": true, "kinetic_energy": "Fe 63%, S 34%"}, {"frequency_cm-1": 65, "symmetry": "Au", "relative_intensity": null, "raman_active": false, "kinetic_energy": "Fe 47%, S 43%"}, {"frequency_cm-1": 71, "symmetry": "B3u (∥ a)", "relative_intensity": 0, "raman_active": false, "kinetic_energy": "Fe 51%, S 40%"}, {"frequency_cm-1": 90, "symmetry": "Ag", "relative_intensity": null, "raman_active": true, "kinetic_energy": "Fe 66%, S 30%"}, {"frequency_cm-1": 92, "symmetry": "Au", "relative_intensity": null, "raman_active": false, "kinetic_energy": "Fe 84%, S 16%"}, {"frequency_cm-1": 96, "symmetry": "B2u (∥ b)", "relative_intensity": 0, "raman_active": false, "kinetic_energy": "Fe 84%, S 16%"}, {"frequency_cm-1": 108, "symmetry": "B2u (∥ b)", "relative_intensity": 0, "raman_active": false, "kinetic_energy": "Fe 86%"}, {"frequency_cm-1": 110, "symmetry": "B1u (∥ c)", "relative_intensity": 0, "raman_active": false, "kinetic_energy": "Fe 84%"}, {"frequency_cm-1": 110, "symmetry": "B1g", "relative_intensity": null, "raman_active": true, "kinetic_energy": "Fe 57%, S 30%"}, {"frequency_cm-1": 114, "symmetry": "Au", "relative_intensity": null, "raman_active": false, "kinetic_energy": "Fe 71%, S 22%"}, {"frequency_cm-1": 116, "symmetry": "B2g", "relative_intensity": null, "raman_active": true, "kinetic_energy": "Fe 79%"}, {"frequency_cm-1": 116, "symmetry": "B1u (∥ c)", "relative_intensity": 0, "raman_active": false, "kinetic_energy": "Fe 74%, S 24%"}, {"frequency_cm-1": 118, "symmetry": "Ag", "relative_intensity": null, "raman_active": true, "kinetic_energy": "Fe 72%, S 19%"}, {"frequency_cm-1": 121, "symmetry": "Au", "relative_intensity": null, "raman_active": false, "kinetic_energy": "Fe 78%, S 17%"}, {"frequency_cm-1": 121, "symmetry": "B2u (∥ b)", "relative_intensity": 5, "raman_active": false, "kinetic_energy": "Fe 80%, S 16%"}, {"frequency_cm-1": 126, "symmetry": "B1u (∥ c)", "relative_intensity": 0, "raman_active": false, "kinetic_energy": "Fe 90%"}, {"frequency_cm-1": 128, "symmetry": "B3u (∥ a)", "relative_intensity": 0, "raman_active": false, "kinetic_energy": "Fe 80%"}, {"frequency_cm-1": 136, "symmetry": "B2g", "relative_intensity": null, "raman_active": true, "kinetic_energy": "S 52%, Fe 32%, Si 16%", "motion": "shifts SiS₄ groups"}, {"frequency_cm-1": 143, "symmetry": "B3u (∥ a)", "relative_intensity": 0, "raman_active": false, "kinetic_energy": "Fe 76%, S 16%"}, {"frequency_cm-1": 148, "symmetry": "B3g", "relative_intensity": null, "raman_active": true, "kinetic_energy": "S 83%", "motion": "turns SiS₄ groups"}, {"frequency_cm-1": 155, "symmetry": "B1g", "relative_intensity": null, "raman_active": true, "kinetic_energy": "S 69%, Fe 29%", "motion": "turns SiS₄ groups"}, {"frequency_cm-1": 158, "symmetry": "Ag", "relative_intensity": null, "raman_active": true, "kinetic_energy": "S 63%, Si 21%, Fe 15%"}, {"frequency_cm-1": 158, "symmetry": "B1u (∥ c)", "relative_intensity": 0, "raman_active": false, "kinetic_energy": "Fe 45%, S 34%, Si 21%"}, {"frequency_cm-1": 164, "symmetry": "B3g", "relative_intensity": null, "raman_active": true, "kinetic_energy": "S 54%, Si 28%, Fe 18%", "motion": "shifts SiS₄ groups"}, {"frequency_cm-1": 167, "symmetry": "Ag", "relative_intensity": null, "raman_active": true, "kinetic_energy": "S 59%, Fe 22%, Si 19%", "motion": "shifts SiS₄ groups"}, {"frequency_cm-1": 170, "symmetry": "B2g", "relative_intensity": null, "raman_active": true, "kinetic_energy": "Fe 44%, S 40%, Si 17%"}, {"frequency_cm-1": 170, "symmetry": "B3u (∥ a)", "relative_intensity": 3, "raman_active": false, "kinetic_energy": "Fe 90%"}, {"frequency_cm-1": 171, "symmetry": "B1g", "relative_intensity": null, "raman_active": true, "kinetic_energy": "S 81%"}, {"frequency_cm-1": 177, "symmetry": "B2g", "relative_intensity": null, "raman_active": true, "kinetic_energy": "S 59%, Fe 23%, Si 18%", "motion": "shifts SiS₄ groups"}, {"frequency_cm-1": 177, "symmetry": "Au", "relative_intensity": null, "raman_active": false, "kinetic_energy": "S 66%, Fe 34%", "motion": "turns SiS₄ groups"}, {"frequency_cm-1": 178, "symmetry": "B2u (∥ b)", "relative_intensity": 34, "raman_active": false, "kinetic_energy": "Fe 63%, S 26%", "motion": "stretches Fe–S"}, {"frequency_cm-1": 181, "symmetry": "B3u (∥ a)", "relative_intensity": 30, "raman_active": false, "kinetic_energy": "Fe 59%, S 33%", "motion": "stretches Fe–S"}, {"frequency_cm-1": 190, "symmetry": "B2u (∥ b)", "relative_intensity": 0, "raman_active": false, "kinetic_energy": "S 82%, Fe 16%", "motion": "turns SiS₄ groups"}, {"frequency_cm-1": 192, "symmetry": "B3g", "relative_intensity": null, "raman_active": true, "kinetic_energy": "S 98%", "motion": "bends SiS₄ groups"}, {"frequency_cm-1": 195, "symmetry": "Ag", "relative_intensity": null, "raman_active": true, "kinetic_energy": "S 88%", "motion": "turns SiS₄ groups"}, {"frequency_cm-1": 196, "symmetry": "Au", "relative_intensity": null, "raman_active": false, "kinetic_energy": "Fe 51%, S 42%", "motion": "stretches Fe–S"}, {"frequency_cm-1": 199, "symmetry": "B2g", "relative_intensity": null, "raman_active": true, "kinetic_energy": "S 97%"}, {"frequency_cm-1": 199, "symmetry": "B1u (∥ c)", "relative_intensity": 8, "raman_active": false, "kinetic_energy": "Fe 61%, S 27%"}, {"frequency_cm-1": 199, "symmetry": "B1g", "relative_intensity": null, "raman_active": true, "kinetic_energy": "S 91%", "motion": "turns SiS₄ groups"}, {"frequency_cm-1": 204, "symmetry": "B1u (∥ c)", "relative_intensity": 19, "raman_active": false, "kinetic_energy": "Fe 56%, S 33%", "motion": "stretches Fe–S"}, {"frequency_cm-1": 209, "symmetry": "B3u (∥ a)", "relative_intensity": 1, "raman_active": false, "kinetic_energy": "Fe 59%, S 37%", "motion": "stretches Fe–S"}, {"frequency_cm-1": 225, "symmetry": "Au", "relative_intensity": null, "raman_active": false, "kinetic_energy": "S 87%", "motion": "stretches Fe–S"}, {"frequency_cm-1": 229, "symmetry": "B1u (∥ c)", "relative_intensity": 1, "raman_active": false, "kinetic_energy": "S 89%", "motion": "stretches Fe–S"}, {"frequency_cm-1": 229, "symmetry": "B2u (∥ b)", "relative_intensity": 21, "raman_active": false, "kinetic_energy": "S 84%", "motion": "bends SiS₄ groups"}, {"frequency_cm-1": 231, "symmetry": "B1g", "relative_intensity": null, "raman_active": true, "kinetic_energy": "S 95%", "motion": "bends SiS₄ groups"}, {"frequency_cm-1": 232, "symmetry": "B3u (∥ a)", "relative_intensity": 2, "raman_active": false, "kinetic_energy": "S 84%", "motion": "stretches Fe–S"}, {"frequency_cm-1": 242, "symmetry": "Ag", "relative_intensity": null, "raman_active": true, "kinetic_energy": "S 85%", "motion": "stretches Fe–S"}, {"frequency_cm-1": 244, "symmetry": "B2g", "relative_intensity": null, "raman_active": true, "kinetic_energy": "S 88%", "motion": "stretches Fe–S"}, {"frequency_cm-1": 247, "symmetry": "Au", "relative_intensity": null, "raman_active": false, "kinetic_energy": "S 75%, Fe 16%", "motion": "bends SiS₄ groups"}, {"frequency_cm-1": 251, "symmetry": "B1u (∥ c)", "relative_intensity": 3, "raman_active": false, "kinetic_energy": "S 79%, Fe 16%", "motion": "bends SiS₄ groups"}, {"frequency_cm-1": 255, "symmetry": "B3g", "relative_intensity": null, "raman_active": true, "kinetic_energy": "S 96%", "motion": "stretches Fe–S"}, {"frequency_cm-1": 259, "symmetry": "B3u (∥ a)", "relative_intensity": 15, "raman_active": false, "kinetic_energy": "S 79%", "motion": "bends SiS₄ groups"}, {"frequency_cm-1": 259, "symmetry": "B2u (∥ b)", "relative_intensity": 0, "raman_active": false, "kinetic_energy": "S 83%, Fe 15%", "motion": "turns SiS₄ groups"}, {"frequency_cm-1": 261, "symmetry": "Ag", "relative_intensity": null, "raman_active": true, "kinetic_energy": "S 90%", "motion": "bends SiS₄ groups"}, {"frequency_cm-1": 265, "symmetry": "Au", "relative_intensity": null, "raman_active": false, "kinetic_energy": "S 92%", "motion": "bends SiS₄ groups"}, {"frequency_cm-1": 268, "symmetry": "B2u (∥ b)", "relative_intensity": 7, "raman_active": false, "kinetic_energy": "S 91%", "motion": "bends SiS₄ groups"}, {"frequency_cm-1": 270, "symmetry": "B2g", "relative_intensity": null, "raman_active": true, "kinetic_energy": "S 84%", "motion": "bends SiS₄ groups"}, {"frequency_cm-1": 276, "symmetry": "B1g", "relative_intensity": null, "raman_active": true, "kinetic_energy": "S 95%", "motion": "bends SiS₄ groups"}, {"frequency_cm-1": 281, "symmetry": "B1u (∥ c)", "relative_intensity": 0, "raman_active": false, "kinetic_energy": "S 86%", "motion": "bends SiS₄ groups"}, {"frequency_cm-1": 283, "symmetry": "B3g", "relative_intensity": null, "raman_active": true, "kinetic_energy": "S 95%", "motion": "bends SiS₄ groups"}, {"frequency_cm-1": 285, "symmetry": "B3u (∥ a)", "relative_intensity": 1, "raman_active": false, "kinetic_energy": "S 90%", "motion": "bends SiS₄ groups"}, {"frequency_cm-1": 310, "symmetry": "B1u (∥ c)", "relative_intensity": 34, "raman_active": false, "kinetic_energy": "S 77%, Si 15%", "motion": "bends SiS₄ groups"}, {"frequency_cm-1": 320, "symmetry": "B3u (∥ a)", "relative_intensity": 0, "raman_active": false, "kinetic_energy": "S 76%", "motion": "bends SiS₄ groups"}, {"frequency_cm-1": 324, "symmetry": "Ag", "relative_intensity": null, "raman_active": true, "kinetic_energy": "S 84%", "motion": "bends SiS₄ groups"}, {"frequency_cm-1": 326, "symmetry": "B2g", "relative_intensity": null, "raman_active": true, "kinetic_energy": "S 87%", "motion": "bends SiS₄ groups"}, {"frequency_cm-1": 387, "symmetry": "B1u (∥ c)", "relative_intensity": 11, "raman_active": false, "kinetic_energy": "S 99%", "motion": "stretches Si–S symmetrically"}, {"frequency_cm-1": 387, "symmetry": "B3u (∥ a)", "relative_intensity": 0, "raman_active": false, "kinetic_energy": "S 99%", "motion": "stretches Si–S symmetrically"}, {"frequency_cm-1": 388, "symmetry": "B2g", "relative_intensity": null, "raman_active": true, "kinetic_energy": "S 100%", "motion": "stretches Si–S symmetrically"}, {"frequency_cm-1": 389, "symmetry": "Ag", "relative_intensity": null, "raman_active": true, "kinetic_energy": "S 100%", "motion": "stretches Si–S symmetrically"}, {"frequency_cm-1": 473, "symmetry": "B3g", "relative_intensity": null, "raman_active": true, "kinetic_energy": "Si 60%, S 40%", "motion": "stretches Si–S antisymmetrically"}, {"frequency_cm-1": 481, "symmetry": "B1g", "relative_intensity": null, "raman_active": true, "kinetic_energy": "Si 61%, S 39%", "motion": "stretches Si–S antisymmetrically"}, {"frequency_cm-1": 487, "symmetry": "B2u (∥ b)", "relative_intensity": 80, "raman_active": false, "kinetic_energy": "Si 59%, S 41%", "motion": "stretches Si–S antisymmetrically"}, {"frequency_cm-1": 490, "symmetry": "Ag", "relative_intensity": null, "raman_active": true, "kinetic_energy": "Si 59%, S 41%", "motion": "stretches Si–S antisymmetrically"}, {"frequency_cm-1": 494, "symmetry": "B2g", "relative_intensity": null, "raman_active": true, "kinetic_energy": "Si 59%, S 41%", "motion": "stretches Si–S antisymmetrically"}, {"frequency_cm-1": 500, "symmetry": "Au", "relative_intensity": null, "raman_active": false, "kinetic_energy": "Si 60%, S 39%", "motion": "stretches Si–S antisymmetrically"}, {"frequency_cm-1": 505, "symmetry": "B3u (∥ a)", "relative_intensity": 53, "raman_active": false, "kinetic_energy": "Si 58%, S 41%", "motion": "stretches Si–S antisymmetrically"}, {"frequency_cm-1": 522, "symmetry": "B1u (∥ c)", "relative_intensity": 0, "raman_active": false, "kinetic_energy": "Si 57%, S 41%", "motion": "stretches Si–S antisymmetrically"}, {"frequency_cm-1": 529, "symmetry": "Ag", "relative_intensity": null, "raman_active": true, "kinetic_energy": "Si 60%, S 40%", "motion": "stretches Si–S antisymmetrically"}, {"frequency_cm-1": 533, "symmetry": "B1u (∥ c)", "relative_intensity": 100, "raman_active": false, "kinetic_energy": "Si 61%, S 39%", "motion": "stretches Si–S antisymmetrically"}, {"frequency_cm-1": 533, "symmetry": "B2g", "relative_intensity": null, "raman_active": true, "kinetic_energy": "Si 61%, S 39%", "motion": "stretches Si–S antisymmetrically"}, {"frequency_cm-1": 537, "symmetry": "B3u (∥ a)", "relative_intensity": 0, "raman_active": false, "kinetic_energy": "Si 62%, S 37%", "motion": "stretches Si–S antisymmetrically"}]}, "ground_state": {"method": "r²SCAN", "program": "dft", "energy_above_hull_meV_per_atom": 37, "magnetic_order": "antiferromagnetic"}, "notes_on_the_results": {"notes": ["The second strongest line, at 487 cm⁻¹, is 80% as strong as the strongest, so a small error could make them change places.", "The Born charges, as means over directions and each element's atoms, are 2.25 for Fe, 2.94 for Si and −1.86 for S. A line's dipole needn't follow from the mean Born charges, since their principal values run from 1.52 to 2.86 for Fe, from 2.27 to 3.77 for Si and from −2.72 to −1.31 for S.", "The remaining notes are on the crystal's structure and ground state.", "Learned potentials relaxed some other structures of this formula and put them higher, and DFT didn't calculate them, so one may still be lower."]}, "run_times": {"this_property": ["r²SCAN finite-difference Γ-point phonons with their ground state (28 atoms, 80 k-points, spin-polarised): 76 min on 16 vCPUs (Intel Xeon).", "r²SCAN single point with Berry-phase polarisation, 26 runs (28 atoms, 126 k-points, spin-polarised): 70 s to 11 min each on 16 vCPUs, summing to 2.3 h.", "HSE06 single point (28 atoms, 18 k-points, spin-polarised): 2.5 min on 16 vCPUs (Intel Xeon).", "HSE06 DFPT permittivity and Born charges with their ground state (28 atoms, 18 k-points, further k-points of its own for the field's response, spin-polarised): 62 min on 32 vCPUs (Intel Xeon).", "Together these used 91 vCPU-hours."]}}